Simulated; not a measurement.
{"formula": "NiSnO3", "space_group": "R-3", "property": "dielectric response", "method": {"name": "r²SCAN+U (U = 2.4 eV on Ni) finite displacements for the vibrations and the Born charges, by forces and Berry phases, and HSE06 perturbation theory for the electronic permittivity, at 0 K, in its magnetic order", "program": "dft", "known_error": "In our tests of this method on magnetic insulators in which HSE06 gave a value, most of them with a U, the electronic permittivity was typically 5% from the measured one (12 crystals, whose mean errors reached 10%), and the static one typically 7% (15, many measured at room temperature, whose mean errors reached 21%)."}, "notes": ["Perturbation theory here doesn't take r²SCAN with spin, so the electronic permittivity is HSE06's, on the same structure.", "The indices and the reflectance, at normal incidence, hold well below the gap and above the vibrations, and the polarisability is by Clausius and Mossotti's relation. A single permittivity is a mean over directions, and the single index and the reflectance follow from the mean electronic permittivity. The principal indices are listed lowest first, and the birefringence is their spread.", "Tensors have x along a and y in the plane of a and b, and a Born tensor is that of the atom at its site's listed position, with a row for each direction of the field.", "The listed frequencies are harmonic, at Γ and transverse, with each degenerate set given once. Stability away from Γ wasn't calculated.", "The values leave out spin–orbit coupling.", "The remaining notes are on the crystal's structure and ground state.", "In our tests on oxides of divalent Mn or Ni, the gap in r²SCAN with a U was mostly too narrow, by up to 1.8 eV.", "r²SCAN+U can choose the wrong magnetic order, or give one to a crystal that really has none."], "caution": "The crystal's structure or ground state is in some doubt; see the notes after the results.", "values": {"static_permittivity": 10.0, "electronic_permittivity": 4.2, "ionic_permittivity": 5.83, "refractive_index": 2.05, "principal_refractive_indices": [2.026, 2.061, 2.061], "birefringence": 0.035, "reflectance_below_the_gap": 0.118, "electronic_polarisability_Å3_per_formula_unit": 6.88, "static_permittivity_tensor": [[9.62, 0, 0], [0, 9.62, 0], [0, 0, 10.8]], "electronic_permittivity_tensor": [[4.25, 0, 0], [0, 4.25, 0], [0, 0, 4.1]], "born_charges_e": [{"site": "Ni", "mean": 2.19, "tensor": [[2.14, 0.06, 0], [-0.06, 2.14, 0], [0, 0, 2.29]]}, {"site": "Sn", "mean": 4.02, "tensor": [[4.15, -0.06, 0], [0.06, 4.15, 0], [0, 0, 3.77]]}, {"site": "O", "mean": -2.07, "tensor": [[-1.89, 0.07, -0.34], [0.08, -2.3, -0.14], [-0.44, -0.27, -2.02]]}], "infrared_active_frequencies_cm-1": [201, 273, 326, 347, 457, 486, 545, 606], "permittivity_that_each_adds": [0.02, 0.77, 0.83, 1.82, 1.22, 0.62, 0.51, 0.03], "other_optical_frequencies_cm-1": [150, 214, 217, 264, 297, 393, 436, 545, 619, 636], "highest_polar_longitudinal_frequency_cm-1": 665}, "measured": ["Measured on NiSnO3 (phase not stated): static permittivity 10 (ceramic, 293 K, at 1 MHz, high dielectric loss)."], "structure": {"cell": {"a": 5.257, "c": 13.988}, "sites": [["Ni", "6c", 0, 0, 0.147], ["Sn", "6c", 0, 0, 0.3536], ["O", "18f", 0.0026, 0.3015, 0.251]], "relaxed_in": "r²SCAN+U (U = 2.4 eV on Ni)", "starting_structure": "a calculated one from the Materials Project"}, "ground_state": {"method": "r²SCAN+U", "program": "dft", "energy_above_hull_meV_per_atom": 52, "magnetic_order": "antiferromagnetic"}, "notes_on_the_results": {"notes": ["Of the 5.83 that the ions add to the mean permittivity, 1.82 comes from the vibration at 347 cm⁻¹ (kinetic energy 88% O), 1.22 from that at 457 cm⁻¹ (93% O) and 0.83 from that at 326 cm⁻¹ (70% O and 27% Sn). The lowest vibration that adds 0.1 or more is at 273 cm⁻¹ (71% Ni, 18% O and 12% Sn), and adds 0.77. The polar vibrations' mean frequency, weighted by what each adds and taken over inverse squares, is 365 cm⁻¹.", "The lowest optical vibration's kinetic energy is 81% Sn and 16% Ni, and the highest one's 99% O.", "The structure's symmetry forbids piezoelectricity.", "For comparison, the crystal was relaxed again and calculated wholly in PBEsol, with a U of 6.2 eV on Ni. Its volume there is 0.1% larger. Its gap on the k-mesh is then 1.93 eV. That gives a mean electronic permittivity of 4.85 and a static one of 10.9, with the lowest vibration at 144 cm⁻¹. That relaxation, and any run in PBEsol with phonons or Berry phases, count in this record's times, but not in its values.", "The remaining notes are on the crystal's structure and ground state.", "Another structure of this formula, one built by analogy with a form of PbNiO₃, in space group R3c, lies 30 meV per atom below the crystal."]}, "run_times": {"this_property": ["r²SCAN+U finite-difference Γ-point phonons with their ground state (20 atoms, 64 k-points, spin-polarised): 2.9 min on 16 vCPUs (AMD EPYC).", "r²SCAN+U single point with Berry-phase polarisation, 11 runs (20 atoms, 6×6×6 k-mesh, spin-polarised): 15 to 71 s each on 16 vCPUs (AMD EPYC), summing to 9.5 min.", "HSE06 single point (20 atoms, 25 k-points, spin-polarised): 27 s on 16 vCPUs (AMD EPYC).", "HSE06 DFPT permittivity and Born charges with their ground state (20 atoms, 25 k-points, further k-points of its own for the field's response, spin-polarised): 2.5 min on 32 vCPUs (AMD EPYC).", "PBEsol+U single point, 2 runs (20 atoms, spin-polarised): 8 s (49 k-points) and 12 s (196 k-points) on 4 vCPUs.", "PBEsol+U relaxation (20 atoms, 49 k-points, spin-polarised, 4 steps): 14 s on 4 vCPUs (AMD EPYC).", "PBEsol+U single point with band energies, 3 runs (20 atoms, 196 k-points, spin-polarised): from 16 s (bands at 18 k-points) to 34 s (bands at 47 k-points) on 4 vCPUs (Intel Xeon 6975P-C), summing to 75 s.", "PBEsol+U DFPT Γ-point phonons, permittivity and Born charges with their ground state (20 atoms, 64 k-points, further k-points of its own for the field's response, spin-polarised): 75 s on 16 vCPUs (AMD EPYC).", "Together these used 5.2 vCPU-hours."]}}